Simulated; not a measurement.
{"series": "on bare wurtzite ZnO(10-10): HfL₄ dissociates at its bond to L", "what_changes": "the ligand L", "about": "These values are gathered from the members' own records, and the series may have further members that aren't given here. A pair of members is compared in the methods that have both. The methods disagree on it if two put it in opposite orders, each by more than any stated margin, and it's otherwise too close to tell if one is within that margin. Signs are counted likewise. A percentage is null where the mean size is within the margin. Agreement between methods doesn't show that they're right.", "quantities": [{"quantity": "the adsorption energy, in eV", "methods_and_checks": ["Plane-wave PAW DFT on slabs in the DFT code, with no zero-point terms. A learned potential proposed the structures, r²SCAN+rVV10 converged them, and any other method is a single point on those. This sort of step missed our check against measurements. Against 2 measured activation energies of water's and methanol's sticking on Si(001), with zero-point terms added, r²SCAN+rVV10 was off by 0.45 eV on average (123% of their mean size), and too low in each. On the same structures the error was 0.27 eV (74%) in HSE06-D3(BJ), 0.33 eV (92%) in rev-vdW-DF2, 0.15 eV (40%) in RPBE. An apparent activation energy of sticking is only a rough measure of the saddle's energy from the gas. No precursor was checked. RPBE has no dispersion term, so can put a state that dispersion binds, as it does a large adsorbed molecule, far too high. The methods' agreement is therefore also counted without it."], "members": [{"member": "Cl", "r²SCAN+rVV10": -4.05, "HSE06-D3(BJ)": -4.24, "rev-vdW-DF2": -3.45, "RPBE": -1.89, "ωB97M-V": -4.22}, {"member": "NEtMe", "note": "Its own record lists a doubt. Its path starts with one bond already parted, for which no saddle was located.", "r²SCAN+rVV10": -3.93, "HSE06-D3(BJ)": -3.97, "rev-vdW-DF2": -3.29, "RPBE": -0.4}, {"member": "NMe₂", "note": "Its own record lists a doubt. Its path starts with one bond already parted, for which no saddle was located.", "r²SCAN+rVV10": -4.0, "HSE06-D3(BJ)": -3.86, "rev-vdW-DF2": -3.33, "RPBE": -0.39}], "agreement": {"margin": 0.03, "all methods but RPBE": {"on_each_member's_sign": {"agree": 3, "disagree": 0}, "on_each_pair's_order": {"agree": 2, "disagree": 1}}, "all methods": {"on_each_member's_sign": {"agree": 3, "disagree": 0}, "on_each_pair's_order": {"agree": 2, "disagree": 1}}, "HSE06-D3(BJ) against r²SCAN+rVV10": {"on_each_member's_sign": {"agree": 3, "disagree": 0}, "on_each_pair's_order": {"agree": 2, "disagree": 1}, "mean_difference": -0.03, "mean_absolute_difference_as_percent_of_the_mean_size": 3.1, "mean_absolute_difference_in_changes_between_members_as_percent_of_their_mean_size": 275.0}, "rev-vdW-DF2 against r²SCAN+rVV10": {"on_each_member's_sign": {"agree": 3, "disagree": 0}, "on_each_pair's_order": {"agree": 3, "disagree": 0}, "mean_difference": 0.637, "mean_absolute_difference_as_percent_of_the_mean_size": 15.9, "mean_absolute_difference_in_changes_between_members_as_percent_of_their_mean_size": 58.3}, "RPBE against r²SCAN+rVV10": {"on_each_member's_sign": {"agree": 3, "disagree": 0}, "on_each_pair's_order": {"agree": 2, "disagree": 0, "too_close_to_tell": 1}, "mean_difference": 3.1, "mean_absolute_difference_as_percent_of_the_mean_size": 77.6, "mean_absolute_difference_in_changes_between_members_as_percent_of_their_mean_size": 1208.3}}}, {"quantity": "the reaction energy, in eV", "methods_and_checks": ["Plane-wave PAW DFT on slabs in the DFT code, with no zero-point terms. A learned potential proposed the structures, r²SCAN+rVV10 converged them, and any other method is a single point on those. This sort of step missed our check against measurements. Against 2 measured activation energies of water's and methanol's sticking on Si(001), with zero-point terms added, r²SCAN+rVV10 was off by 0.45 eV on average (123% of their mean size), and too low in each. On the same structures the error was 0.27 eV (74%) in HSE06-D3(BJ), 0.33 eV (92%) in rev-vdW-DF2, 0.15 eV (40%) in RPBE. An apparent activation energy of sticking is only a rough measure of the saddle's energy from the gas. No precursor was checked. RPBE has no dispersion term, so can put a state that dispersion binds, as it does a large adsorbed molecule, far too high. The methods' agreement is therefore also counted without it."], "members": [{"member": "Cl", "r²SCAN+rVV10": -3.81, "HSE06-D3(BJ)": -3.96, "rev-vdW-DF2": -3.27, "RPBE": -1.87, "ωB97M-V": -3.97}, {"member": "NEtMe", "note": "Its own record lists a doubt.", "r²SCAN+rVV10": -4.38, "HSE06-D3(BJ)": -4.34, "rev-vdW-DF2": -3.81, "RPBE": -0.91}, {"member": "NMe₂", "note": "Its own record lists a doubt.", "r²SCAN+rVV10": -3.89, "HSE06-D3(BJ)": -3.82, "rev-vdW-DF2": -3.29, "RPBE": -0.64}], "agreement": {"margin": 0.03, "all methods but RPBE": {"on_each_member's_sign": {"agree": 3, "disagree": 0}, "on_each_pair's_order": {"agree": 2, "disagree": 1}}, "all methods": {"on_each_member's_sign": {"agree": 3, "disagree": 0}, "on_each_pair's_order": {"agree": 1, "disagree": 2}}, "HSE06-D3(BJ) against r²SCAN+rVV10": {"on_each_member's_sign": {"agree": 3, "disagree": 0}, "on_each_pair's_order": {"agree": 2, "disagree": 1}, "mean_difference": -0.0133, "mean_absolute_difference_as_percent_of_the_mean_size": 2.2, "mean_absolute_difference_in_changes_between_members_as_percent_of_their_mean_size": 38.6}, "rev-vdW-DF2 against r²SCAN+rVV10": {"on_each_member's_sign": {"agree": 3, "disagree": 0}, "on_each_pair's_order": {"agree": 2, "disagree": 0, "too_close_to_tell": 1}, "mean_difference": 0.57, "mean_absolute_difference_as_percent_of_the_mean_size": 14.2, "mean_absolute_difference_in_changes_between_members_as_percent_of_their_mean_size": 10.5}, "RPBE against r²SCAN+rVV10": {"on_each_member's_sign": {"agree": 3, "disagree": 0}, "on_each_pair's_order": {"agree": 1, "disagree": 2}, "mean_difference": 2.89, "mean_absolute_difference_as_percent_of_the_mean_size": 71.7, "mean_absolute_difference_in_changes_between_members_as_percent_of_their_mean_size": 268.4}}}]}